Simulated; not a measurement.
{"formula": "Ti2AuAl", "space_group": "P4/mmm", "property": "plasma frequency and Fermi velocity", "method": {"name": "r²SCAN", "program": "The DFT code and BoltzTraP2 26.3.1", "known_error": "In our tests on 28 metals, its plasma frequencies missed the measured ones by 13% in the median and were mostly too high, most of all in the magnets Fe and FeSn, at 1.7 and 2.6 times the measured."}, "notes": ["BoltzTraP2 interpolated the bands from 292 irreducible k-points. The sums over the Fermi surface are at 300 K, without spin–orbit coupling. The plasma frequency is Drude's, unscreened. All electrons are taken to have one mean free path λ, which isn't calculated. Correlations that make electrons heavier are left out.", "These are the figures of the magnetic order that is given, and can change much with that order.", "The remaining notes are on the crystal's structure and ground state.", "r²SCAN can give a metal moments that are too large, or that the real one lacks, and can choose the wrong order."], "caution": "The crystal's structure or ground state is in some doubt; see the notes after the results.", "structure": {"cell": {"a": 3.929, "c": 4.231}, "sites": [["Ti", "2e", 0, 0.5, 0.5], ["Au", "1a", 0, 0, 0], ["Al", "1c", 0.5, 0.5, 0]], "relaxed_in": "r²SCAN", "starting_structure": "a calculated one from the Open Quantum Materials Database"}, "values": {"plasma_frequency_eV": 4.75, "rms_fermi_velocity_1e5_m_per_s": 5.25, "resistivity_times_mean_free_path_1e-16_ohm_m2": 12.4, "lowest_plasma_frequency_eV": 3.79, "highest_plasma_frequency_eV": 5.17, "resistivity_times_mean_free_path_along_best_axis_1e-16_ohm_m2": 10.9, "resistivity_times_mean_free_path_along_worst_axis_1e-16_ohm_m2": 17.4, "spin_polarisation_of_current_percent": -7}, "ground_state": {"method": "r²SCAN", "program": "dft", "energy_above_hull_meV_per_atom": 0, "magnetic_order": "ferromagnetic", "kind_of_order_is_decided_in_this_method": false}, "notes_on_the_results": {"notes": ["The plasma frequency is 5.17 eV in the ab plane and 3.79 along c, with a root mean square of 4.75.", "The resistivity times λ is 10.9 × 10⁻¹⁶ Ω m² in the ab plane and 17.4 along c, with a harmonic mean of 12.4.", "The mean plasma frequency is 3.24 eV for the majority spin and 3.48 eV for the minority spin, which add in squares. In these sums the two spins have 0.34 and 0.17 states per eV and atom, with root-mean-square velocities of 4.38 and 6.67 × 10⁵ m/s. With one relaxation time, the current's spin polarisation is 7%, in favour of the minority spin.", "The remaining notes are on the crystal's structure and ground state.", "The magnetic order is undecided, since the lowest states are too close to rank with confidence."]}, "run_times": {"this_property": ["r²SCAN single point with band energies, 3 runs (4 atoms, 3,456 k-points, spin-polarised): from 13 s (bands at 120 k-points) to 15 s (bands at 320 k-points) on 16 vCPUs (AMD EPYC), summing to 41 s.", "BoltzTraP2, band interpolation and Boltzmann transport, 2 runs (4 atoms, 8 bands): 8 s (120 irreducible k-points) and 8 s (292 irreducible k-points) on 4 vCPUs (AMD EPYC).", "Together these used 12 vCPU-minutes."]}}